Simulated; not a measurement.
{"formula": "TaNbW2", "space_group": "P4/mmm", "property": "orbital make-up of the electronic states", "method": {"name": "r²SCAN, with Löwdin's projections of the states", "program": "our DFT code", "known_error": "In our tests on 61 crystals, our DFT code and VASP agreed within 0.05 eV on a centre and 1 point on a share nine times in ten, but another choice of orbitals often changes a share by 10 to 60% of itself, and typically moves a centre by 0.1 eV, or by 0.3 for an early metal's d and 0.7 for a metal's p."}, "notes": ["Our DFT code projects the states on free atoms' orbitals, made orthogonal by Löwdin's method, and our own script averages over energy, so counts and shares are approximate.", "A shell's centre is the mean energy of the middle 80% of its filled states, over all its element's atoms, and its marks are the means around their 10% and 90% points. Its count includes its share of the bonds, so a formally empty shell has one too.", "Energies are from the Fermi level, and states are counted down to −17 eV. A shell may have gaps between its marks, so its centre is a mean and needn't be a level. Weight in a distant band can pull a mark far out, and the centre too.", "Densities of states are of both spins, and are converged to about 5%, except beside narrow peaks and in dips. Those at the Fermi level are averaged over about 0.1 eV, so beside a steep edge they take in its tail.", "The rest of the states lies in shells that aren't named, such as most elements' outer s, or in no orbital, as between the atoms. Most metals' empty p shells aren't projected on, so their neighbours' counts and shares take in part of that weight.", "These states are calculated without spin–orbit coupling, which would split Ta 5d and W 5d."], "values": {"filled_shells": {"Ta 5d": {"electrons_per_atom": 4.0, "centre_eV": -2.14, "lower_mark_eV": -4.3, "upper_mark_eV": -0.5}, "Nb 4d": {"electrons_per_atom": 4.3, "centre_eV": -2.07, "lower_mark_eV": -4.2, "upper_mark_eV": -0.5}, "W 5d": {"electrons_per_atom": 5.0, "centre_eV": -1.99, "lower_mark_eV": -4.0, "upper_mark_eV": -0.5}}, "states_at_the_fermi_level_per_eV_per_atom": 0.7, "mean_states_per_eV_per_atom_in_ranges_from_the_fermi_level": {"−1.5 to 0 eV": 1.29, "−0.3 to 0 eV": 0.96, "0 to 0.3 eV": 0.5, "0 to 1.5 eV": 0.4}, "shares_at_the_fermi_level_percent": {"W 5d": 48, "Ta 5d": 18, "Nb 4d": 17, "the rest": 17}, "states_at_the_fermi_level_per_eV_per_atom_of_its_element": {"Ta 5d": 0.49, "Nb 4d": 0.49, "W 5d": 0.67}}, "structure": {"cell": {"a": 3.225, "c": 6.458}, "sites": [["Ta", "1a", 0, 0, 0], ["Nb", "1b", 0, 0, 0.5], ["W", "2h", 0.5, 0.5, 0.2504]], "relaxed_in": "r²SCAN", "starting_structure": "a calculated one from the Alexandria database"}, "ground_state": {"method": "r²SCAN", "program": "our DFT code", "energy_above_hull_meV_per_atom": 23, "magnetic_order": "none"}, "notes_on_the_results": {"notes": ["Within 1.5 eV of the Fermi level the density of states, per eV and atom and averaged over about 0.1 eV, is highest (1.72) at −0.75 eV. It stays above half of that from −2.33 to −0.08 eV, which reaches beyond those 1.5 eV. Within 1.5 eV of the Fermi level it is lowest (0.29) at +1.40 eV."]}, "run_times": {"this_property": ["Our DFT code, r²SCAN single point with density of states (4 atoms, 726 k-points, 4,000-point k-mesh for the density of states): 16 s on 4 vCPUs (Intel Xeon)."]}}